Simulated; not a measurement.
{"formula": "Mg2Fe3P", "space_group": "R-3m", "property": "magnetic ground state among collinear orders", "method": {"name": "r²SCAN", "program": "dft", "known_error": "On metals of V to Ni other than oxides and halides in our tests, it told rightly whether a magnet has a net moment or is an antiferromagnet in 82 of 96, made strong magnets' net moments 14% too large on average, and gave moments to 13 of 22 that have no magnetic order. Its competing phases and elements may have used any of our builds. Put on one zero, their energies agreed within 0.13 meV per atom in nine of ten, but about one magnetic run in fifty ended in another state."}, "notes": ["The moments are spins alone, and a site's is that within a sphere whose radius is about 0.4 of its atom's shortest bond.", "r²SCAN puts the magnetic metals Cr, Fe and Co too low in energy beside many of their compounds, so one that has been made can seem unstable, most of all where that element is among its competing phases.", "Plain r²SCAN's moments in the antiferromagnetic metals that we tested were about right where the measured ones are large, but 1 to 2 μB too high where those are about 2 μB or less. Plain r²SCAN also gives moments, small or large, to many metals that have no magnetic order."], "caution": "Some of these results are doubtful; see the notes after them.", "values": {"magnetic_order": "antiferromagnetic", "kind_of_order_is_decided_in_this_method": true, "net_moment_μB_per_formula_unit": 0.0, "site_moments_μB": {"Fe": [2.42, -2.42]}, "list_of_orders": [{"order": "the ground state's order (spins opposed in none of the Fe–Fe pairs at 2.48 Å and all at 4.05 Å)", "energy_meV_per_magnetic_atom": -63}, {"order": "parallel spins", "energy_meV_per_magnetic_atom": 0}, {"order": "spins opposed in 1/3 of the Fe–Fe pairs at 2.48 Å and 2/3 at 4.05 Å", "energy_meV_per_magnetic_atom": 41}, {"order": "spins opposed in 1/3 of the Fe–Fe pairs at 2.48 Å and 1/3 at 4.05 Å", "energy_meV_per_magnetic_atom": 83}]}, "structure": {"cell": {"a": 5.006, "c": 11.263}, "sites": [["Mg", "6c", 0, 0, 0.3764], ["Fe", "9d", 0.5, 0, 0.5], ["P", "3a", 0, 0, 0]], "relaxed_in": "r²SCAN", "starting_structure": "a calculated one from the Alexandria database"}, "ground_state": {"method": "r²SCAN", "program": "dft", "energy_above_hull_meV_per_atom": 183}, "notes_on_the_results": {"notes": ["By their coarse meshes of k-points, the list's energies can be several meV off.", "Spins are parallel out to 2.50 Å, and opposed in all of the Fe–Fe pairs at 4.02 Å and in none at 4.34 Å. The spins form alternating (001) layers, 3.8 Å apart.", "This is the lowest state found from 14 collinear starts. The list's distances and energies, per Fe, are from rougher runs with fewer k-points, on the structure relaxed from parallel spins. With the two compared states relaxed and with the full k-points, this state lies 66 meV per Fe below parallel spins. The list leaves out further states, from +173 up."]}}